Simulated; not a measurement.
{"formula": "Ac4Cu3GaO12", "space_group": "Im-3m", "property": "magnetic ground state among collinear orders", "method": {"name": "r²SCAN", "program": "dft", "known_error": "On oxides and halides that come out as metals without a U in our tests, it told rightly whether a magnet has a net moment or is an antiferromagnet in 25 of 44, and gave moments to 32 of 38 that have no magnetic order."}, "notes": ["The moments are spins alone, and a site's is that within a sphere whose radius is about 0.4 of its atom's shortest bond.", "A label such as O2 counts that element's sites, in the structure's order.", "The values with spin–orbit coupling rest on a further run, with no atom moved and the spins started along c. All the others leave it out.", "Without a U, r²SCAN can turn an insulating oxide or halide with moments into a metal.", "r²SCAN can give a metal moments that are too large, or that the real one lacks, and can choose the wrong order."], "caution": "Some of these results are doubtful; see the notes after them.", "values": {"magnetic_order": "antiferromagnetic", "kind_of_order_is_decided_in_this_method": true, "net_moment_μB_per_formula_unit": 0.0, "site_moments_μB": {"Cu": [0.75, -0.75], "O2": [0.1, -0.1]}, "with_spin_orbit": {"sizes_of_spin_moments_μB": {"Cu": 0.76}}, "without_it_on_the_same_k_points": {"sizes_of_spin_moments_μB": {"Cu": 0.76}}, "list_of_orders": [{"order": "the ground state's order (spins opposed in all of the Cu–Cu pairs at 3.92 Å)", "energy_meV_per_magnetic_atom": -82}, {"order": "spins opposed in 2/3 of the Cu–Cu pairs at 3.92 Å (0.6 μB on Cu)", "energy_meV_per_magnetic_atom": -59}, {"order": "spins opposed in 1/3 of the Cu–Cu pairs at 3.92 Å (0.2 to 0.6 μB on Cu)", "energy_meV_per_magnetic_atom": -20}, {"order": "parallel spins (0.1 μB on Cu)", "energy_meV_per_magnetic_atom": 0}]}, "structure": {"cell": {"a": 7.849}, "sites": [["Cu", "6b", 0, 0.5, 0.5], ["Ga", "2a", 0, 0, 0], ["Ac", "8c", 0.25, 0.25, 0.25], ["O", "12d", 0.25, 0, 0.5], ["O", "12e", 0.2499, 0, 0]], "relaxed_in": "r²SCAN", "starting_structure": "a calculated one from the Alexandria database"}, "ground_state": {"method": "r²SCAN", "program": "dft", "energy_above_hull_meV_per_atom": 20}, "notes_on_the_results": {"notes": ["By their coarse meshes of k-points, the list's energies can be several meV off.", "Spins are opposed in all of the Cu–Cu pairs at 3.92 Å and in none at 5.55 Å. The spins form alternating (111) layers, 2.3 Å apart. The pairs that O bridges at over 140° are Cu–O–Cu at 3.92 Å (180°), all opposed.", "This is the lowest state found from six collinear starts. The list's distances and energies, per Cu, are from rougher runs with fewer k-points, on the structure relaxed from parallel spins. With the full k-points, and relaxed only where that promised a gain, this state lies 82 meV per Cu below parallel spins. Relaxing this order promised next to no gain, so its structure is the one to which the parallel start relaxed. The list leaves out the state without moments, which lies at +1.8."]}}